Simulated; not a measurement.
{"formula": "SrVO3", "space_group": "Pm-3m", "property": "surface energy and work function", "of": {"face": "(1 0 0)", "terminations": ["SrO, with VO2 at 1.92 Å beneath it as cut", "VO2, with SrO at 1.92 Å beneath it as cut"]}, "method": {"name": "r²SCAN on a slab", "program": "dft", "known_error": "In our r²SCAN tests on four faces of Fe and Ni, work functions were 0.25 to 1.0 eV too low, and Fe's mean surface energy matched measurement; other magnets' are untested."}, "notes": ["The slab was started in the crystal's magnetic order, and no other was tried at the face.", "The surface stress is rough: in our test on one face of a metal, it went from 0.8 to 1.9 N/m with the mesh and the thickness.", "The moments are sizes, for each element's outermost atoms, however deep those lie. Each is within a sphere whose radius is about 0.4 of its atom's shortest bond, so a change in that bond at the face changes the value by that alone.", "The cut breaks 27.1 Sr–O (2.72 Å) and 6.8 V–O (1.92 Å) bonds per nm², for the two new faces together.", "The slab's two sides differ, so its energy and stress are their means, and any pair of numbers is in the order of the terminations.", "In r²SCAN+U (U = 1 eV on V) the crystal is a metal. Here it's relaxed and cut without the U, since our slabs can't be started from the orbitals that it fills with one. The slab's d or f electrons may still have settled in other orbitals than the crystal's, which isn't checked directly.", "The slab's atoms weren't shaken in DFT, so any distortion that orders the orbitals at the face may have been missed. In our tests with a U on six faces whose ions have a choice of orbitals, shaking lowered two surface energies, by 12 and 23%.", "The slab is bare and stoichiometric. A learned potential (PET-OMat) chose its cut and starting positions, from which r²SCAN relaxed it, with its middle held. A reconstruction may have been missed, and no other thickness was tried.", "The remaining notes are on the crystal's structure and ground state.", "Without a U, r²SCAN can turn an insulating oxide or halide with moments into a metal.", "r²SCAN can give a metal moments that are too large, or that the real one lacks, and can choose the wrong order."], "caution": "The crystal's structure or ground state is in some doubt; see the notes after the results.", "values": {"mean_surface_energy_J_per_m2": 1.26, "work_function_eV": [1.83, 4.46], "mean_tensile_surface_stress_averaged_over_directions_N_per_m": 2.9, "outer_atoms_move_out_from_slab_middle_A": [{"Sr": -0.15, "O": 0.03}, {"V": -0.08, "O": 0.01}], "moment_within_spheres_of_topmost_atoms_μB": [{"V": 0.82}, {"V": 0.83}], "their_moment_within_spheres_in_the_crystal_μB": [{"V": 0.82}, {"V": 0.82}]}, "structure": {"cell": {"a": 3.841}, "sites": [["Sr", "1a", 0, 0, 0], ["V", "1b", 0.5, 0.5, 0.5], ["O", "3c", 0, 0.5, 0.5]], "relaxed_in": "r²SCAN", "starting_structure": "a measured one from the Crystallography Open Database", "slab": {"atoms": 15, "thickness_A": 11.5, "surface_cell": {"a": 3.84, "b": 3.84, "gamma": 90.0}}}, "ground_state": {"method": "r²SCAN", "program": "dft", "energy_above_hull_meV_per_atom": 0, "magnetic_order": "ferromagnetic"}, "notes_on_the_results": {"notes": ["The remaining notes are on the crystal's structure and ground state.", "The V ions lie on a symmetry axis and, by a rough count from the net moment, may have their d level partly filled, and no run started from a Jahn–Teller distortion that alternates from ion to ion. So r²SCAN could have missed a gap that needs such a distortion, or an order of the orbitals or charges."]}, "run_times": {"this_property": ["The learned potential PET-OMat, first guess at the structure, which DFT may not use (5 atoms): 12 s on 4 vCPUs (AMD EPYC).", "The learned potential PET-OMat, screening and relaxations of candidate slabs, 3 runs (at most 96 atoms): from 31 s (1 face) to 4.2 min (7 faces) on 16 vCPUs, summing to 5.3 min.", "r²SCAN relaxation in a fixed cell, 3 runs (spin-polarised, cell with vacuum): from 1.9 min (15 atoms, 100 k-points, 7 steps) to 13 min (35 atoms, 42 k-points, 11 steps) on 16 vCPUs (Intel Xeon), summing to 20 min.", "r²SCAN single point, 3 runs (spin-polarised, cell with vacuum): from 26 s (15 atoms, 225 k-points) to 9.5 min (35 atoms, 90 k-points) on 16 vCPUs, summing to 14 min.", "r²SCAN single point, 3 runs (5 atoms, spin-polarised): from 68 s (3,825 k-points) to 3.9 min (3,780 k-points) on 4 vCPUs (Intel Xeon), summing to 8.4 min.", "Together these used 11 vCPU-hours.", "These runs were for 3 cuts of its faces together."]}}